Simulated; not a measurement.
{"formula": "PmCuPBr", "space_group": "R-3m", "property": "band gap", "method": {"name": "HSE06, without phonons or spin–orbit coupling", "program": "our DFT code", "known_error": "In our tests on 80 compounds of Cu or Ag, HSE06 missed the measured gap by 0.35 eV on average, and was usually too narrow."}, "notes": ["Real 4f levels can lie within the gap, and absorb light below it.", "Coordinates of k are in the reciprocal axes of the conventional cell.", "The remaining notes are on the crystal's structure and ground state.", "Pm is calculated as trivalent, with its 4f electrons held in the core, so their moment and levels are left out. Its PAW file is pslibrary's, regenerated with an added f projector that was set by agreement with VASP."], "structure": {"cell": {"a": 4.019, "c": 39.203}, "sites": [["Pm", "6c", 0, 0, 0.0782], ["Cu", "6c", 0, 0, 0.3107], ["P", "6c", 0, 0, 0.3714], ["Br", "6c", 0, 0, 0.2066]], "relaxed_in": "r²SCAN+rVV10", "starting_structure": "a calculated one from the Alexandria database"}, "values": {"band_gap_eV": 1.26, "gap_type": "indirect", "valence_top_at": "Γ", "conduction_bottom_at": "zone-boundary point k = (0.5, 0, 0.5)", "least_direct_gap_eV": 1.81, "least_direct_gap_at": "zone-boundary point k = (0.5, 0, 0.5)"}, "ground_state": {"method": "r²SCAN+rVV10", "program": "our DFT code", "energy_above_hull_meV_per_atom": 3, "band_gap_eV": 0.79, "magnetic_order_without_4f_moments": "none"}, "notes_on_the_results": {"notes": ["The remaining notes are on the crystal's structure and ground state.", "Going by its neighbours Nd and Sm, Pm is probably divalent in salts such as its diiodide, but is held trivalent here. So this crystal may really lie above a mixture that holds Pm²⁺."]}, "run_times": {"this_property": ["Our DFT code, HSE06 single point with band energies (8 atoms, 100 k-points, bands at 2 k-points): 16 min on 16 vCPUs (Intel Xeon).", "Our DFT code, HSE06 single point (8 atoms, 100 k-points): 22 min on 16 vCPUs (Intel Xeon).", "Together these used 10 vCPU-hours."]}}